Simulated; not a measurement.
{"fragment": "SiHI3", "formula": "SiHI3", "face": "CsCl-type RuSi(110)", "about": "Part of a network of reactions for the thermal atomic layer deposition of RuSi on itself. The slab was cut from the crystal at rev-vdW-DF2's lattice (a = 2.931 Å), and is 6.3 Å thick, with its lowest 50% of atoms held and Ru and Si outermost. In rev-vdW-DF2 it had the lowest surface energy of 8 endings of 5 low-index faces that aren't polar, each in its smallest cell, at chemical potentials midway between those of the film's equilibria with its two neighbouring solids. In rev-vdW-DF2's tests of this slab with Cl, CO and an adatom, a finer k-mesh than the energies' moved an energy of adsorption by up to 0.03 eV (1.5%), a wider cell (where the site was the same) by 0.02 eV (1.1%), and more held layers by 0.04 eV (2.2%), where the percentages are of those energies' mean size. The film is taken to be this form of the crystal, though it may grow in another, or be amorphous.", "method": "Plane-wave PAW DFT. rev-vdW-DF2 made the structures and vibrations, from starts that learned potentials proposed, and r²SCAN+rVV10, optB88-vdW and RPBE are single points on those structures. optB88-vdW is close kin to rev-vdW-DF2, so their agreement shows little, and RPBE has no dispersion, so it binds large fragments too weakly. A star marks what is adsorbed. Each fragment is alone in its cell on a clean face, where a film that grows is crowded and rough. Energies are electronic, with no zero-point energy unless they say so. The slab is Ru32Si32, with its lowest 32 atoms held, in a cell of 0.97 nm² by 25 Å, with a dipole correction. Its k-mesh is 2×2 shifted for structures and 3×3 for energies, which are extrapolated from a Gaussian smearing of 0.2 eV. Each energy had a search for lower electronic states. rev-vdW-DF2's also tested for a magnet, and the other methods have spin only where it found one. Free molecules and solids were relaxed in rev-vdW-DF2 too, in cells and meshes of their own, and each method has one cutoff for them and the slab. Atoms count as bonded within 1.22 times the sum of their covalent radii plus 0.1 Å, and hollows of different stacking aren't told apart. Wavenumbers are with the slab held still, so by the reduced mass the stretch of a bond to one of its atoms is too low, by up to about half where that atom is much the lighter.", "search": "The learned potential PET-MAD relaxed 112 starts, which were made by bringing the free molecule down onto the face, so a form that lies behind a barrier isn't among them. It then tried 64 changes to the lowest. Another learned potential relaxed 144 more starts. DFT relaxed 5 of the proposed structures.", "known_errors": ["Against 9 binding energies of H, O and small molecules on Ru, Rh and Ir, derived from measurements, the mean absolute error was 0.33 eV (29% of the mean size) in rev-vdW-DF2, 0.49 (43%) in r²SCAN+rVV10, 0.33 (29%) in optB88-vdW and 0.29 (25%) in RPBE. In rev-vdW-DF2, all of them were too strong. RPBE's error is mostly that of NH₃ and two alkanes, which it binds too weakly or not at all. In rev-vdW-DF2, 7 differences between them of over 0.2 eV (0.61 on average) were 25% off, and 100% had the right sign. So rev-vdW-DF2 missed our pass mark (0.2 eV and 25%, with differences under 50% off and 85% right in sign). Trends between faces are barely tested. No measured case had a halogen, a precursor or a large ligand, or was on Mo or a compound.", "A random 75 early fragments were searched again, about three times as hard and from another seed. In rev-vdW-DF2 that found a state over 0.1 eV lower (3% of a mean formation energy) in 6 of them, by at most 0.8 eV. The larger ones among them had had about 50 to 65 starts on PET-MAD, where later ones have 112."], "first_starts_that_became_something_else_on_PET-MAD": {"SiI3* + H*": 40, "SiHI2* + I*": 16}, "adsorption_energy_eV": {"reaction": "SiHI3(g) → SiHI3*", "rev-vdW-DF2": -1.14, "r²SCAN+rVV10": -1.25, "optB88-vdW": -1.14, "RPBE": 0.25, "range": "1.50 eV, 159% of their mean size (0.11 eV without RPBE)", "signs": "differ, but only by RPBE's"}, "formation_energy_eV": {"reaction": "3 HI(g) + SiH4(g) → SiHI3* + 3 H2(g)", "rev-vdW-DF2": -3.16, "r²SCAN+rVV10": -3.35, "optB88-vdW": -3.21, "RPBE": -1.56, "range": "1.79 eV, 63% of their mean size (0.19 eV without RPBE)", "signs": "agree"}, "desorption": {"about": "Whole, by detailed balance with an ideal gas, assuming that every collision sticks with no barrier, on 15 sites a nm². It may react sooner. The adsorbate's atoms vibrate harmonically on a rigid slab, with imaginary modes and those under 50 cm⁻¹ raised to that, which understates the entropy of what is loosely bound.", "°C": [200, 300, 400], "rev-vdW-DF2_zero_point_change_on_adsorbing_eV": 0.0, "free_energy_of_adsorption_at_10_Pa_eV": {"rev-vdW-DF2": [0.22, 0.5, 0.76], "r²SCAN+rVV10": [0.11, 0.39, 0.65], "optB88-vdW": [0.22, 0.5, 0.76]}, "log10_rate_constant_per_s": {"rev-vdW-DF2": [6.0, 7.9, 9.2], "r²SCAN+rVV10": [4.8, 7.0, 8.4], "optB88-vdW": [6.0, 7.9, 9.2], "range": [1.2, 0.9, 0.8]}, "unbound_at_this_structure_or_too_weakly_bound_for_a_rate_in": ["RPBE"]}, "in_rev-vdW-DF2": {"bonded": "I to 1 Ru (×2)", "bonds_to_the_slab_Å": {"I1–Ru(s)": [2.81], "I5–Ru(s)": [2.81]}, "own_bonds_Å": {"I1–Si2": 2.51, "Si2–H3": 1.49, "Si2–I4": 2.44, "Si2–I5": 2.51}, "bader_charge_e": 0.11, "bader_charges_e": {"I1": -0.29, "Si2": 1.73, "H3": -0.6, "I4": -0.44, "I5": -0.29}, "work_function_eV": {"clean": 5.14, "with_it": 4.12}, "d_band_centre_of_the_bonded_atoms_when_clean_eV": -1.33, "largest_move_of_a_slab_atom_Å": 0.1, "wavenumbers_cm-1": "17 22 27 28 65 69 80 82 111 239 315 366 578 655 2139", "poses_and_their_eV_above_it_on_the_structures_mesh": [["I to 1 Ru (×2)", 0.0], ["I to 1 Ru (×2)", 0.05]], "structure_Å": "I1 0.00 0.00 2.71; Si2 -1.94 -1.10 3.86; H3 -1.56 -1.38 5.27; I4 -3.93 0.31 3.77; I5 -2.34 -3.29 2.71; Ru(s) -0.43 -0.36 -0.05; Ru(s) -2.14 -2.78 -0.05"}, "run_times": ["a search for a fragment's poses with the learned potential PET-MAD (69 atoms): 445 s on 16 vCPUs (Intel Xeon).", "relaxations with a learned potential, and not DFT (69 atoms): 32 s on one shared H100.", "rev-vdW-DF2 relaxation of a slab, 6 runs (64 to 69 atoms): 22 to 158 s each on 16 vCPUs (AMD EPYC, Intel Xeon).", "rev-vdW-DF2 single point on a slab, with a search for lower electronic states, 3 runs (64 to 69 atoms): 13 to 256 s each on 16 vCPUs (AMD EPYC, Intel Xeon).", "r²SCAN+rVV10 single point on a slab, with a search for lower electronic states, 2 runs (64 to 69 atoms): 79 to 422 s each on 16 vCPUs (AMD EPYC, Intel Xeon).", "optB88-vdW single point on a slab, with a search for lower electronic states, 2 runs (64 to 69 atoms): 22 to 31 s each on 16 vCPUs (AMD EPYC).", "RPBE single point on a slab, with a search for lower electronic states, 2 runs (64 to 69 atoms): 19 to 25 s each on 16 vCPUs (AMD EPYC).", "rev-vdW-DF2 force constants of an adsorbate by finite differences in the DFT code (69 atoms): 289 s on 16 vCPUs (AMD EPYC)."]}